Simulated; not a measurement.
{"material": "amorphous SiO₂/largely crystalline HfO₂ with an oxide layer of 75% Ga and 25% Sn", "family": "dipole layers between amorphous silica and largely crystalline hafnia", "design": {"dopant": "Ga", "codopant": "Sn", "share": 25}, "added_cations_1e14_per_cm2": {"Ga": 5.44, "Sn": 1.81}, "method": "Learned potentials made this structure. NEP89 quenched the two films, and PET-MAD relaxed them, and then, with every mass set to 25 u, melted the middle of the stack at 5000 K, held it at 3200 K for 4.5 ps, cooled it to 1400 K in 9 ps and then to 100 K, and relaxed it. r²SCAN at 500 eV (PAW, Γ point, dipole correction) then relaxed it for up to 12 steps, towards 0.12 eV/Å. Atoms tagged 0 stayed where the potentials put them, and those tagged 2 moved as one body. The undoped stacks' and crystalline oxides' values were calculated beforehand in the DFT code, with the same PAW files. A threshold shift is the vacuum step of a blank, which is the same stack with a layer of HfO₂, less this stack's.", "check_against_measurements": "This method missed its check: for six elements, differences between mean shifts were 0.32 V off, where 0.25 was allowed and predicting no change gives 0.44. That supports a large change's direction, and not its size. The other quantities are unchecked. No measured shift was compared for Ga. No measured shift was compared for Sn.", "limits": "There is no silicon channel, gate metal or fixed charge, and the layer was put at the interface by hand. The potentials have no explicit long-range electrostatics. PET-MAD's energies favour large dipoles more than r²SCAN's do, so it probably exaggerates differences between layers. The slab's free faces can set its gap. The melt's height is fixed by an assumed volume for each oxide, which the added thickness mostly repeats.", "note": "This is one small glass. Its step scatters from glass to glass by 0.6 to 1.2 V, depending on the layer, so only the mean of many is a prediction. A state's shares are as the DFT code divides it among the atoms, and another division would give other shares.", "zero_of_the_shifts": "The blank only adds HfO₂ to HfO₂, which should shift nothing, yet its vacuum step lies 0.26 ± 0.05 V from that of the stack with no layer, for an unknown cause. So the zero of these shifts is unsure by about that much, and those from the blank were mostly more negative than the measured ones.", "threshold_shift_of_all_cells_V": {"mean": 0.078, "standard_error": 0.067, "cells": 119, "mean_from_the_stack_with_no_layer": 0.344}, "r2SCAN": {"vacuum_step_hafnia_less_silica_eV": -0.928, "slab_gap_eV": 2.835, "highest_filled_state_shares": {"O": 0.96, "Si": 0.0, "Hf": 0.04, "Sn": 0.0, "Ga": 0.0}, "lowest_empty_state_shares": {"O": 0.56, "Si": 0.02, "Hf": 0.04, "Sn": 0.27, "Ga": 0.11}, "threshold_shift_V": -0.66, "largest_force_left_eV_per_angstrom": 0.066, "dopants": {"Ga": {"effective_coordination_number": 4.26, "oxygen_bond_angstrom": 1.903, "share_of_its_oxygens_on_Si": 0.11, "share_of_its_oxygens_on_Hf": 0.78}, "Sn": {"effective_coordination_number": 5.05, "oxygen_bond_angstrom": 2.043, "share_of_its_oxygens_on_Si": 0.44, "share_of_its_oxygens_on_Hf": 0.44}}, "Si_O_Si_bridges": 45, "oxygens_on_one_Si": 6, "O_O_bonds": 0}, "structure_from_the_learned_potentials": {"cell_angstrom": [10.5, 10.5, 29.0], "elements": "O Si O O Si O O O O O O O Si Si O O Si Si O O Si O O O O O O Si Si O Si Si O Si Si Si O Si O O O Si Si O O O O O Si Si O O Si Si O O O O O O Si O O O O Si O O O O Si O O O O Hf O O Hf O O O O O O O Hf O O O O O O Hf O O O O Hf O O O Hf Hf O O Hf Hf O O O O O O O O Hf O Hf O Hf Hf O Hf O Hf O Hf O Hf Hf O Hf O O Hf O Hf Hf O O Hf O Hf O Sn Ga Ga O Ga Ga O O Sn O O O O Ga O O Ga O O O", "tags": "111010100010011100000100100111111011000101011111000100100001010010110010122222112211112221212122112212111122211111121222122221212111212122211211111111111111111111111", "positions_angstrom": [[1.947, 3.781, 10.228], [1.806, 7.688, 11.86], [0.013, 1.886, 10.798], [10.174, 3.996, 5.349], [4.686, 1.971, 11.121], [6.128, 1.006, 5.827], [5.847, 1.076, 10.471], [4.032, 7.667, 8.45], [0.287, 7.834, 7.665], [8.171, 8.088, 8.014], [5.031, 4.272, 16.108], [9.475, 1.37, 5.74], [5.433, 10.312, 6.721], [3.422, 4.052, 9.675], [9.859, 8.414, 9.96], [9.088, 10.258, 11.578], [9.619, 8.668, 8.414], [2.504, 10.096, 6.982], [2.319, 4.42, 5.727], [2.261, 8.677, 6.18], [0.765, 8.012, 6.12], [6.84, 7.056, 10.033], [1.303, 0.606, 6.61], [10.314, 9.224, 5.509], [8.403, 7.699, 12.019], [5.412, 8.695, 6.403], [7.575, 3.194, 5.651], [0.823, 5.256, 13.324], [4.487, 8.957, 12.144], [4.214, 5.053, 10.771], [6.955, 7.088, 11.624], [8.991, 1.313, 11.074], [10.012, 4.276, 10.004], [4.936, 7.294, 7.146], [5.113, 4.732, 12.143], [0.534, 3.43, 10.922], [6.409, 2.52, 7.953], [6.594, 1.3, 9.014], [6.242, 6.45, 7.593], [4.158, 2.636, 9.758], [8.523, 5.543, 8.573], [9.553, 8.732, 11.5], [10.264, 0.127, 6.394], [8.119, 1.388, 9.678], [0.518, 3.905, 12.456], [3.082, 8.323, 12.653], [6.531, 5.599, 12.161], [5.827, 8.058, 12.277], [9.132, 2.937, 6.057], [0.816, 5.0, 5.981], [6.099, 10.469, 8.204], [2.125, 7.833, 10.276], [6.217, 2.586, 6.328], [9.75, 4.507, 8.446], [1.663, 6.154, 12.237], [9.269, 3.171, 7.661], [0.504, 5.069, 7.579], [4.152, 6.164, 6.269], [0.719, 6.55, 5.417], [4.269, 9.277, 10.568], [3.755, 4.588, 6.5], [4.571, 5.079, 13.669], [2.544, 9.824, 8.574], [3.454, 4.271, 8.064], [0.461, 8.522, 12.284], [7.463, 6.754, 8.586], [5.353, 3.128, 12.075], [3.416, 1.295, 11.864], [3.888, 0.28, 6.58], [4.923, 3.544, 6.001], [3.247, 8.657, 9.456], [9.679, 10.195, 7.856], [1.473, 1.161, 19.186], [2.729, 2.416, 21.631], [0.003, 2.408, 21.826], [4.133, 7.657, 22.121], [2.761, 0.659, 23.582], [8.013, 0.66, 23.583], [10.292, 7.82, 17.984], [1.337, 7.438, 19.31], [10.497, 5.904, 21.83], [8.007, 4.158, 23.597], [2.316, 2.994, 16.756], [1.532, 3.87, 19.458], [10.352, 7.964, 15.851], [5.868, 6.549, 17.046], [9.38, 4.154, 22.122], [2.757, 4.156, 23.592], [0.322, 0.653, 23.641], [9.992, 6.038, 13.696], [2.72, 5.902, 21.634], [7.349, 4.22, 18.02], [7.97, 5.902, 21.636], [8.229, 5.625, 19.351], [7.98, 2.418, 21.636], [0.004, 9.402, 21.822], [3.804, 0.528, 19.925], [3.808, 7.771, 20.049], [1.471, 2.407, 23.214], [8.01, 7.655, 23.587], [3.674, 5.934, 18.112], [5.568, 7.662, 23.651], [5.216, 7.681, 18.611], [8.727, 1.575, 14.346], [9.34, 4.123, 20.036], [4.818, 2.527, 18.066], [4.133, 4.158, 22.121], [6.722, 2.41, 23.218], [5.25, 9.407, 21.83], [6.365, 9.208, 18.973], [9.242, 0.772, 19.961], [9.023, 9.307, 17.803], [4.936, 8.003, 15.029], [4.078, 4.184, 19.946], [9.028, 7.67, 19.869], [0.318, 7.656, 23.646], [10.38, 2.441, 19.365], [5.573, 0.658, 23.644], [9.385, 7.653, 22.118], [5.566, 4.158, 23.65], [5.315, 4.647, 18.182], [4.139, 0.66, 22.118], [2.758, 7.655, 23.589], [6.717, 5.908, 23.222], [5.254, 2.411, 21.829], [3.108, 2.369, 19.342], [5.246, 5.91, 21.835], [2.516, 9.469, 19.323], [2.728, 9.406, 21.633], [2.409, 5.72, 19.589], [5.604, 1.895, 16.31], [7.641, 10.484, 14.349], [1.47, 9.403, 23.214], [1.939, 2.304, 14.267], [7.98, 9.406, 21.634], [8.182, 9.563, 19.51], [0.316, 4.154, 23.648], [9.39, 0.655, 22.116], [6.72, 9.407, 23.216], [10.405, 0.741, 15.358], [6.241, 6.083, 19.45], [1.466, 5.902, 23.218], [7.385, 7.639, 14.663], [5.991, 6.13, 15.161], [1.772, 5.043, 14.632], [3.222, 0.869, 13.78], [0.702, 2.484, 15.922], [8.552, 3.868, 16.507], [1.222, 9.412, 17.665], [6.36, 9.269, 14.585], [0.691, 9.684, 15.897], [9.417, 6.036, 17.781], [4.49, 2.159, 14.697], [3.24, 3.814, 15.074], [2.484, 9.948, 15.118], [7.438, 2.378, 15.798], [9.746, 3.292, 15.08], [7.879, 5.346, 15.483], [9.045, 6.831, 14.979], [9.901, 2.787, 17.517], [4.83, 10.1, 13.277], [3.946, 9.206, 16.002], [5.382, 10.436, 16.023], [3.766, 8.945, 17.787], [8.495, 2.059, 12.429]]}, "structure_after_r2SCAN": {"cell_angstrom": [10.5, 10.5, 29.0], "elements": "O Si O O Si O O O O O O O Si Si O O Si Si O O Si O O O O O O Si Si O Si Si O Si Si Si O Si O O O Si Si O O O O O Si Si O O Si Si O O O O O O Si O O O O Si O O O O Si O O O O Hf O O Hf O O O O O O O Hf O O O O O O Hf O O O O Hf O O O Hf Hf O O Hf Hf O O O O O O O O Hf O Hf O Hf Hf O Hf O Hf O Hf O Hf Hf O Hf O O Hf O Hf Hf O O Hf O Hf O Sn Ga Ga O Ga Ga O O Sn O O O O Ga O O Ga O O O", "tags": "111010100010011100000100100111111011000101011111000100100001010010110010122222112211112221212122112212111122211111121222122221212111212122211211111111111111111111111", "positions_angstrom": [[1.942, 3.677, 10.171], [1.757, 7.566, 11.81], [0.004, 1.799, 10.716], [10.174, 3.996, 5.349], [4.664, 1.93, 11.09], [6.128, 1.006, 5.827], [5.858, 1.052, 10.475], [4.032, 7.667, 8.45], [0.287, 7.834, 7.665], [8.171, 8.088, 8.014], [4.834, 4.069, 15.951], [9.475, 1.37, 5.74], [5.433, 10.312, 6.721], [3.413, 3.992, 9.644], [9.832, 8.404, 9.96], [9.111, 10.228, 11.61], [9.619, 8.668, 8.414], [2.504, 10.096, 6.982], [2.319, 4.42, 5.727], [2.261, 8.677, 6.18], [0.765, 8.012, 6.12], [6.831, 7.017, 10.032], [1.303, 0.606, 6.61], [10.314, 9.224, 5.509], [8.377, 7.663, 12.021], [5.412, 8.695, 6.403], [7.575, 3.194, 5.651], [0.747, 5.112, 13.263], [4.416, 8.871, 12.112], [4.183, 5.015, 10.719], [6.927, 7.056, 11.622], [8.982, 1.256, 11.014], [10.015, 4.241, 9.998], [4.936, 7.294, 7.146], [5.053, 4.686, 12.093], [0.533, 3.333, 10.86], [6.409, 2.52, 7.953], [6.594, 1.3, 9.014], [6.242, 6.45, 7.593], [4.175, 2.59, 9.707], [8.523, 5.543, 8.573], [9.534, 8.689, 11.505], [10.264, 0.127, 6.394], [8.127, 1.315, 9.621], [0.534, 3.748, 12.407], [3.051, 8.145, 12.603], [6.46, 5.582, 12.171], [5.806, 8.057, 12.226], [9.132, 2.937, 6.057], [0.816, 5.0, 5.981], [6.099, 10.469, 8.204], [2.074, 7.762, 10.228], [6.217, 2.586, 6.328], [9.75, 4.507, 8.446], [1.575, 6.036, 12.183], [9.269, 3.171, 7.661], [0.504, 5.069, 7.579], [4.152, 6.164, 6.269], [0.719, 6.55, 5.417], [4.189, 9.253, 10.561], [3.755, 4.588, 6.5], [4.432, 5.005, 13.568], [2.544, 9.824, 8.574], [3.454, 4.271, 8.064], [0.445, 8.438, 12.271], [7.463, 6.754, 8.586], [5.337, 3.093, 12.029], [3.347, 1.306, 11.793], [3.888, 0.28, 6.58], [4.923, 3.544, 6.001], [3.198, 8.623, 9.439], [9.679, 10.195, 7.856], [1.169, 0.919, 18.952], [2.4, 2.154, 21.388], [-0.325, 2.146, 21.583], [3.805, 7.396, 21.878], [2.433, 0.397, 23.339], [7.684, 0.398, 23.339], [10.018, 7.568, 17.753], [1.026, 7.134, 19.072], [10.168, 5.642, 21.587], [7.678, 3.897, 23.354], [2.137, 2.702, 16.744], [1.23, 3.628, 19.246], [10.188, 7.759, 15.649], [5.657, 6.322, 16.868], [9.052, 3.893, 21.878], [2.429, 3.894, 23.349], [-0.006, 0.391, 23.398], [9.881, 5.846, 13.574], [2.392, 5.64, 21.391], [7.1, 3.999, 17.797], [7.642, 5.64, 21.393], [7.947, 5.401, 19.124], [7.651, 2.156, 21.393], [-0.325, 9.141, 21.579], [3.497, 0.297, 19.654], [3.494, 7.503, 19.806], [1.142, 2.145, 22.97], [7.681, 7.394, 23.344], [3.419, 5.672, 17.877], [5.24, 7.4, 23.408], [4.92, 7.428, 18.385], [8.601, 1.437, 14.198], [9.031, 3.884, 19.799], [4.64, 2.283, 17.87], [3.805, 3.897, 21.878], [6.393, 2.148, 22.975], [4.921, 9.145, 21.586], [6.071, 8.945, 18.758], [8.935, 0.51, 19.723], [8.722, 9.039, 17.559], [4.821, 7.863, 14.867], [3.773, 3.919, 19.701], [8.738, 7.409, 19.619], [-0.01, 7.394, 23.403], [10.093, 2.182, 19.203], [5.244, 0.397, 23.401], [9.056, 7.392, 21.875], [5.238, 3.897, 23.407], [5.07, 4.41, 18.018], [3.81, 0.399, 21.874], [2.429, 7.394, 23.346], [6.388, 5.646, 22.978], [4.926, 2.149, 21.585], [2.801, 2.144, 18.99], [4.918, 5.648, 21.592], [2.257, 9.241, 19.114], [2.399, 9.144, 21.39], [2.122, 5.464, 19.347], [5.497, 1.714, 16.156], [7.505, 10.35, 14.162], [1.141, 9.141, 22.97], [1.766, 2.139, 14.224], [7.651, 9.144, 21.391], [7.885, 9.304, 19.268], [-0.013, 3.892, 23.404], [9.062, 0.393, 21.873], [6.391, 9.146, 22.972], [10.236, 0.541, 15.215], [5.962, 5.841, 19.261], [1.137, 5.641, 22.974], [7.258, 7.485, 14.584], [5.82, 5.964, 14.981], [1.672, 4.914, 14.6], [3.05, 0.738, 13.656], [0.493, 2.252, 15.862], [8.391, 3.738, 16.334], [0.946, 9.174, 17.501], [6.28, 9.114, 14.53], [0.512, 9.472, 15.726], [9.143, 5.772, 17.493], [4.309, 1.985, 14.601], [3.05, 3.6, 15.056], [2.315, 9.805, 14.975], [7.3, 2.228, 15.604], [9.636, 3.146, 14.945], [7.676, 5.131, 15.239], [8.877, 6.609, 14.829], [9.674, 2.566, 17.347], [4.67, 10.031, 13.224], [3.801, 9.055, 15.808], [5.273, 10.253, 15.917], [3.504, 8.706, 17.556], [8.416, 2.033, 12.31]]}, "run_times": ["melt and quench of 2 cells with the learned potential PET-MAD, 64 runs (165 atoms): 4,170 to 7,216 s each on 4 vCPUs (AMD EPYC).", "r²SCAN relaxation, 128 runs (165 atoms): 129 to 1,462 s each on 16 vCPUs (AMD EPYC, Intel Xeon).", "HSE06 single point, 4 runs (165 atoms): 573 to 1,313 s each on 16 vCPUs (AMD EPYC, Intel Xeon)."]}